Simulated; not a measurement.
{"formula": "Li2CoCrS4", "space_group": "C2/m", "property": "effective masses", "method": {"name": "r²SCAN without spin–orbit coupling or phonons, as the bare bands' conductivity masses, averaged over each edge's carriers at 300 K", "program": "The DFT code and BoltzTraP2 26.3.1", "known_error": "We have no test on magnets or on bands as narrow as its holes', whose masses depend strongly on the functional, and whose real carriers often hop as small polarons."}, "notes": ["A carrier's mass is the harmonic mean over directions.", "The distance to the next band is the least at one k-point, among the states within 0.1 eV of the edge.", "The masses are averaged over magnetic domains.", "The moments are held in their order, which a real crystal may have lost at 300 K. Another order, even of nearly the same energy, can halve or double a heavy mass.", "The remaining notes are on the crystal's structure and ground state.", "r²SCAN can choose the wrong magnetic order, or give one to a crystal that really has none."], "caution": "Some of these results are doubtful; see the notes after them.", "structure": {"cell": {"a": 13.182, "b": 3.418, "c": 5.947, "beta": 116.36}, "sites": [["Li", "4i", 0.2479, 0, 0.2397], ["Co", "2a", 0, 0, 0], ["Cr", "2d", 0, 0.5, 0.5], ["S", "4i", 0.11, 0, 0.7851], ["S", "4i", 0.395, 0, 0.7394]], "relaxed_in": "r²SCAN", "starting_structure": "a calculated one, made by putting other elements into a structure from the Materials Project or the Crystallography Open Database and relaxing it with the learned potential PET-OMat"}, "values": {"electron_mass_mₑ": 0.82, "electron_masses_by_direction_mₑ": {"along b": 0.54, "at 4° from the normal to the ab plane": 0.75, "at 4° from a": 2.0}, "electron_density_of_states_mass_mₑ": 2.2, "effective_density_of_conduction_states_at_300_K_per_cm3": 8e+19, "distance_to_the_next_conduction_band_of_its_spin_eV": 0.0, "hole_mass_mₑ": 3.1, "hole_masses_by_direction_mₑ": {"at 4° from c": 2.1, "along b": 2.9, "at 4° from the normal to the bc plane": 6.3}, "hole_density_of_states_mass_mₑ": 7.8, "effective_density_of_valence_states_at_300_K_per_cm3": 5.4e+20, "distance_to_the_next_valence_band_of_its_spin_eV": 0.01}, "ground_state": {"method": "r²SCAN", "program": "dft", "energy_above_hull_meV_per_atom": 23, "magnetic_order": "antiferromagnetic"}, "notes_on_the_results": {"notes": ["The gap of these bands, 1.10 eV, is well under HSE06's, 1.86, but HSE06 can overstate the gaps of such compounds, so either may be the nearer.", "The magnetic cell is twice as large as the crystal's primitive cell. That folds the bands, so the next band can be the same one, brought from another wavevector.", "The remaining notes are on the crystal's structure and ground state.", "Without a U, the gap in r²SCAN of a compound with moments on an open d shell can be several times too narrow."]}, "run_times": {"this_property": ["r²SCAN single point with band energies, 6 runs (16 atoms, 200 k-points, spin-polarised): from 35 s (bands at 2 k-points) to 76 s (bands at 320 k-points) on 16 vCPUs (Intel Xeon), summing to 5.8 min.", "BoltzTraP2, band interpolation and Boltzmann transport (16 atoms, 16 bands, 610 irreducible k-points): 11 s on 4 vCPUs (AMD EPYC).", "Together these used 93 vCPU-minutes."]}}